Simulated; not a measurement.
{"formula": "Au8Zn3", "space_group": "C2/m", "property": "Bader charges", "method": {"name": "r²SCAN, with Bader's analysis of the density", "program": "our DFT code", "known_error": "In our tests on over 100 crystals, our DFT code's and VASP's mean charges of an element differed by 0.01 e in the median, and by about 0.3 e at most, in perchlorates, where our DFT code's match a calculation with all the electrons."}, "notes": ["Sites are numbered by element in the order of the structure's list, and are given only where an element's atoms differ by 0.05 e or more.", "A Bader charge is not an oxidation state: in a salt it's usually smaller, and in an alloy it also counts how the atoms share the space.", "Our own script averages the atoms' charges, and gives any maximum of the density on a bond between two like atoms of a non-metal or metalloid to those atoms.", "Electrons between the atoms, as in an electride, count as an atom's unless the density has a maximum there.", "The values leave out spin–orbit coupling."], "values": {"mean_charges_e": {"Au": -0.26, "Zn": 0.69}, "charges_of_unlike_sites_e": {"Au1": -0.23, "Au2": -0.22, "Au3": -0.32, "Au4": -0.26}, "mean_basin_volumes_Å3": {"Au": 18.6, "Zn": 11.2}}, "structure": {"cell": {"a": 9.669, "b": 3.629, "c": 10.852, "beta": 106.54}, "sites": [["Au", "4i", 0.2017, 0, 0.2799], ["Au", "4i", 0.2924, 0, 0.9182], ["Au", "4i", 0.3762, 0, 0.5473], ["Au", "4i", 0.4567, 0, 0.1861], ["Zn", "2a", 0, 0, 0], ["Zn", "4i", 0.0906, 0, 0.6356]], "relaxed_in": "r²SCAN", "starting_structure": "a calculated one from the Alexandria database"}, "ground_state": {"method": "r²SCAN", "program": "our DFT code", "energy_above_hull_meV_per_atom": 14, "magnetic_order": "none"}, "run_times": {"this_property": ["Our DFT code, r²SCAN single point with Bader charges (11 atoms, 540 k-points): 22 s on 16 vCPUs (AMD EPYC)."]}}